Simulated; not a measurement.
{"formula": "As6O13", "space_group": "P2_1/m", "property": "spin–orbit splittings at the band edges", "method": {"name": "r²SCAN with spin–orbit coupling", "program": "dft", "known_error": "In our tests on 11 semiconductors with no atom heavier than tellurium, r²SCAN's split-off energies were typically 5% under the measured ones (in Carrier and Wei, arXiv:cond-mat/0403409), while its gaps are usually too narrow, and its spin splittings have had only one test against measurement (Sakano et al., arXiv:1205.3005)."}, "notes": ["The bands, and so the gap, were made self-consistent with spin–orbit coupling, with no atom moved.", "The crystal has an inversion, which with time reversal keeps every level twofold, so no band's spins are split.", "Coordinates of k are in the reciprocal axes of the conventional cell.", "The remaining notes are on the crystal's structure and ground state.", "The gap in r²SCAN is typically 20 to 30% too narrow, by our tests."], "values": {"r²SCAN_gap_without_the_coupling_eV": 1.81, "r²SCAN_gap_with_the_coupling_eV": 1.81, "valence_top_at": "near k = (0.17, 0.29, −0.17)", "conduction_bottom_at": "Γ", "valence_spin_splitting_meV": 0, "valence_spin_splitting_coefficient_α_eV_Å": 0, "conduction_spin_splitting_meV": 0, "conduction_spin_splitting_coefficient_α_eV_Å": 0}, "structure": {"cell": {"a": 6.753, "b": 6.787, "c": 9.42, "beta": 91.31}, "sites": [["As", "2a", 0, 0, 0], ["As", "2b", 0.5, 0, 0], ["As", "2c", 0, 0, 0.5], ["As", "2e", 0.2259, 0.25, 0.2766], ["As", "2e", 0.2496, 0.25, 0.7441], ["As", "2e", 0.734, 0.25, 0.7452], ["O", "2e", 0.0162, 0.25, 0.4195], ["O", "2e", 0.0439, 0.25, 0.1382], ["O", "2e", 0.4923, 0.25, 0.6767], ["O", "2e", 0.5069, 0.25, 0.0712], ["O", "2e", 0.9899, 0.25, 0.8321], ["O", "4f", 0.1877, 0.0509, 0.6278], ["O", "4f", 0.1959, 0.5523, 0.3731], ["O", "4f", 0.2883, 0.0562, 0.8815], ["O", "4f", 0.3058, 0.5516, 0.1276]], "relaxed_in": "r²SCAN", "starting_structure": "a guess, made by putting other elements into another crystal's structure, and relaxing or resizing it with learned potentials"}, "ground_state": {"method": "r²SCAN", "program": "dft", "energy_above_hull_meV_per_atom": 166, "magnetic_order": "none"}, "notes_on_the_results": {"notes": ["Without the coupling, neither edge is a threefold level that lies clear of the other bands, so no split-off energy is given."]}, "run_times": {"this_property": ["r²SCAN+SOC single point with band energies (38 atoms, 24 k-points, with a search for the band edges over many further k-points): 57 s on 16 vCPUs (Intel Xeon)."]}}